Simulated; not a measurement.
{"formula": "Cu6AmO8Cl", "space_group": "Fm-3m", "property": "Bader charges", "method": {"name": "r²SCAN+U (U = 3 eV on Cu), with Bader's analysis of the density", "program": "our DFT code", "known_error": "In our tests on over 100 crystals, our DFT code's and VASP's mean charges of an element differed by 0.01 e in the median, and by about 0.3 e at most, in perchlorates, where our DFT code's match a calculation with all the electrons."}, "notes": ["A Bader charge is not an oxidation state: in a salt it's usually smaller, and in an alloy it also counts how the atoms share the space.", "Our own script averages the atoms' charges, and gives any maximum of the density on a bond between two like atoms of a non-metal or metalloid to those atoms.", "Electrons between the atoms, as in an electride, count as an atom's unless the density has a maximum there.", "The values leave out spin–orbit coupling.", "The remaining notes are on the crystal's structure and ground state.", "Nearly all the compounds of Am from which the hull is built are copies of like elements' compounds, so a missing competing phase is likelier than usual.", "A partly filled 5f shell has several states in r²SCAN, and a calculation can end in one that is up to 0.1 eV per atom above the lowest, with another gap and another ranking of the magnetic orders. In our tests against measurement, r²SCAN bound trivalent americium too weakly, by about 0.8 eV for each Am atom, and tetravalent by 0.4. So it can make americium divalent where it really isn't.", "The ground state's moments on americium are the spins alone, without the orbital moments that spin–orbit coupling brings. In trivalent americium, the usual kind, the orbital moment cancels the spin, so americium may really have no moment.", "r²SCAN puts the filled 5f levels of americium too high and the empty ones too low, which can close a gap, and then makes its magnetic order unreliable.", "r²SCAN+U can choose the wrong magnetic order, or give one to a crystal that really has none."], "caution": "The crystal's structure or ground state is in some doubt; see the notes after the results.", "values": {"mean_charges_e": {"Cu": 1.19, "Am": 2.41, "Cl": -0.78, "O": -1.1}, "mean_basin_volumes_Å3": {"Cu": 10.8, "Am": 14.4, "Cl": 29.7, "O": 11.2}}, "structure": {"cell": {"a": 9.268}, "sites": [["Cu", "24d", 0, 0.25, 0.25], ["Am", "4a", 0, 0, 0], ["Cl", "4b", 0.5, 0.5, 0.5], ["O", "32f", 0.1433, 0.1433, 0.1433]], "relaxed_in": "r²SCAN+U (U = 3 eV on Cu)", "starting_structure": "a guess, made by putting other elements into another crystal's structure, with its cell estimated from like compounds, by learned potentials and a fit to DFT's volumes"}, "ground_state": {"method": "r²SCAN+U", "program": "our DFT code", "energy_above_hull_meV_per_atom": 0, "magnetic_order": "ferrimagnetic", "kind_of_order_is_decided_in_this_method": false}, "notes_on_the_results": {"notes": ["The remaining notes are on the crystal's structure and ground state.", "The magnetic order is undecided, since the lowest states are too close to rank with confidence.", "In its magnetic order, a distortion strains the crystal by up to 1.5% and shifts atoms by up to 0.05 Å, which is averaged out in the structure that is given.", "The crystal comes out as a metal with its U, which suits insulators: a U favours moments, and an order of charges or orbitals that would open a gap can be missed.", "Spin–orbit coupling takes the ground state's density of states at the Fermi level from 0.15 to 0.10 per eV per atom."]}, "run_times": {"this_property": ["Our DFT code, r²SCAN+U single point with Bader charges (16 atoms, 8×8×8 k-mesh, spin-polarised): 1.9 min on 16 vCPUs (Intel Xeon)."]}}